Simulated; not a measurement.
{"formula": "AgC5O3NH4S", "space_group": "C2", "property": "surface energy and band edges", "of": {"face": "(1 0 1)", "termination": "O, with H at 0.63 Å beneath it as cut"}, "method": {"name": "r²SCAN+rVV10 on a slab, with HSE06 for the band edges that are marked so", "program": "dft", "known_error": "In our tests on ten faces, ionisation energies were on average 0.4 eV off in HSE06 and 0.8 in r²SCAN, and up to 1.1 and 1.7 too low (MgO), and seven faces' affinities 0.3 and 0.4 eV off on average, and up to 0.9 and 1.2; the surface energy is untested."}, "notes": ["The band edges are the crystal's own, and leave out the face's states in the gap.", "Layers, chains or molecules can stay where the learned potential left them, with forces under the limit, so the outer atoms' moves are unsure.", "The cut isn't flat, but goes round some atoms.", "The cut breaks only long contacts, 4.3 Ag–O (2.95 to 3.04 Å) per nm², for the two new faces together.", "The slab is bare and stoichiometric. A learned potential (PET-OMat) chose its cut and starting positions, from which r²SCAN+rVV10 relaxed it, with its middle held. A reconstruction may have been missed.", "The remaining notes are on the crystal's structure and ground state.", "r²SCAN+rVV10 puts Cu's and Ag's filled d levels too high, so such a compound's gap is typically 0.6 to 1.1 eV too narrow, and can close."], "structure": {"cell": {"a": 14.829, "b": 5.332, "c": 7.956, "beta": 95.23}, "sites": [["Ag", "2a", 0, 0, 0], ["Ag", "2b", 0, 0.1071, 0.5], ["C", "4c", 0.1434, 0.2584, 0.2575], ["C", "4c", 0.165, 0.8707, 0.3848], ["C", "4c", 0.2174, 0.5429, 0.7646], ["C", "4c", 0.2278, 0.2491, 0.1952], ["C", "4c", 0.2498, 0.3485, 0.6707], ["O", "4c", 0.0474, 0.6415, 0.6889], ["O", "4c", 0.0889, 0.2583, 0.8448], ["O", "4c", 0.1078, 0.6678, 0.9853], ["N", "4c", 0.1132, 0.075, 0.3532], ["H", "4c", 0.0988, 0.4172, 0.2314], ["H", "4c", 0.1358, 0.7252, 0.4582], ["H", "4c", 0.2092, 0.1828, 0.6425], ["H", "4c", 0.2499, 0.9005, 0.8817], ["S", "4c", 0.105, 0.528, 0.8264]], "relaxed_in": "r²SCAN+rVV10", "starting_structure": "a measured one from the Crystallography Open Database", "slab": {"atoms": 180, "thickness_A": 20.2, "surface_cell": {"a": 5.33, "b": 17.46, "gamma": 90.0}}}, "values": {"surface_energy_J_per_m2": 0.23, "ionisation_energy_eV": 5.99, "electron_affinity_eV": 3.47, "ionisation_energy_hse06_eV": 6.83, "electron_affinity_hse06_eV": 3.09, "gap_at_face_eV": 1.91, "filled_surface_states_above_valence_top_eV": 0.43, "empty_surface_states_below_conduction_bottom_eV": 0.18, "tensile_surface_stress_averaged_over_directions_N_per_m": 0.1, "outer_atoms_move_out_from_slab_middle_A": {"O": -0.19}}, "ground_state": {"method": "r²SCAN+rVV10", "program": "dft", "energy_above_hull_meV_per_atom": 286, "magnetic_order": "none"}, "run_times": {"this_property": ["The learned potential PET-OMat, first guess at the structure, which DFT may not use (30 atoms): 18 s on 4 vCPUs (AMD EPYC).", "The learned potential PET-OMat, screening and relaxations of candidate slabs, 5 runs: from 4.5 min (at most 128 atoms, 1 face) to 17 min (at most 128 atoms, 13 faces) on 16 vCPUs (AMD EPYC), summing to 44 min.", "r²SCAN+rVV10 relaxation in a fixed cell, 4 runs (cell with vacuum): from 73 s (120 atoms, 4 k-points, 12 steps) to 2.2 min (120 atoms, 6 k-points, 16 steps) on 16 vCPUs (AMD EPYC), summing to 7.2 min.", "r²SCAN+rVV10 single point, 17 runs: from 11 s (30 atoms, 64 k-points) to 3.0 min (90 atoms, 77 k-points, cell with vacuum) on 16 vCPUs (AMD EPYC), summing to 14 min.", "r²SCAN+rVV10 single point with band energies, 2 runs: 8 s (30 atoms, 36 k-points, bands at 1 k-point) and 3.3 min (180 atoms, 8 k-points, bands at 18 k-points, cell with vacuum) on 16 vCPUs (AMD EPYC).", "r²SCAN+rVV10 single point with band energies (30 atoms, 30 k-points, bands at 1 k-point): 20 s on 4 vCPUs (AMD EPYC).", "HSE06 single point with band energies (30 atoms, 36 k-points, bands at 3 k-points): 51 s on 16 vCPUs (AMD EPYC).", "HSE06 single point (120 atoms, 3 k-points, cell with vacuum): 2.2 min on 16 vCPUs (AMD EPYC).", "Together these used 19 vCPU-hours.", "These runs were for 6 cuts of its faces together."]}}